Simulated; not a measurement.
{"formula": "Gd3ZnO", "space_group": "Pm-3m", "property": "Bader charges", "method": {"name": "r²SCAN, with Bader's analysis of the density", "program": "our DFT code", "known_error": "In our tests on over 100 crystals, our DFT code's and VASP's mean charges of an element differed by 0.01 e in the median, and by about 0.3 e at most, in perchlorates, where our DFT code's match a calculation with all the electrons."}, "notes": ["A Bader charge is not an oxidation state: in a salt it's usually smaller, and in an alloy it also counts how the atoms share the space.", "Our own script averages the atoms' charges, and gives any maximum of the density on a bond between two like atoms of a non-metal or metalloid to those atoms.", "Electrons between the atoms, as in an electride, count as an atom's unless the density has a maximum there.", "The remaining notes are on the crystal's structure and ground state.", "r²SCAN can choose the wrong magnetic order in a metal."], "caution": "The crystal's structure or ground state is in some doubt; see the notes after the results.", "structure": {"cell": {"a": 4.776}, "sites": [["Gd", "3c", 0, 0.5, 0.5], ["Zn", "1a", 0, 0, 0], ["O", "1b", 0.5, 0.5, 0.5]], "relaxed_in": "r²SCAN", "starting_structure": "a calculated one from the Alexandria database"}, "values": {"mean_charges_e": {"Gd": 1.1, "Zn": -1.8, "O": -1.51}, "mean_basin_volumes_Å3": {"Gd": 21.4, "Zn": 33.1, "O": 11.7}}, "ground_state": {"method": "r²SCAN", "program": "our DFT code", "energy_above_hull_meV_per_atom": 79, "magnetic_order": "antiferromagnetic"}, "notes_on_the_results": {"notes": ["The remaining notes are on the crystal's structure and ground state.", "In its magnetic order, a distortion strains the crystal by up to 0.4% and shifts atoms by up to 0.03 Å, which is averaged out in the structure that is given."]}, "run_times": {"this_property": ["Our DFT code, r²SCAN single point with Bader charges (10 atoms, 432 k-points, spin-polarised): 32 s on 16 vCPUs (AMD EPYC)."]}}